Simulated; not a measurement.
{"formula": "Ca2ZnSi2O7", "space_group": "P-42_1m", "property": "Seebeck coefficient against doping and temperature", "of": {"carriers": "holes"}, "method": {"name": "Boltzmann equation at a constant relaxation time, on r²SCAN's bands with spin–orbit coupling", "program": "The DFT code and BoltzTraP2 26.3.1"}, "notes": ["BoltzTraP2 interpolated the bands from 71 k-points that symmetry leaves distinct, and misses further points near the edges by about 2 meV.", "Each mass is that of one parabolic band with as many holes and the same conductivity or Seebeck coefficient.", "The values without an axis are for grains of all orientations side by side.", "While one sign of carrier conducts, the coefficient depends on how the relaxation time changes with energy, and not on its length. The second set of values has scattering in proportion to the density of states, which in doped crystals missed measurements by more, nearly always falling short, and sometimes had the wrong sign.", "Doping only moves the Fermi level in the static crystal's bands, which is crude at 10²¹ per cm³. Phonon drag and polarons are left out, and whether the crystal can be so doped or so heated isn't calculated.", "The remaining notes are on the crystal's structure and ground state.", "The gap in r²SCAN is typically 20 to 30% too narrow, by our tests."], "caution": "Some of these results are doubtful; see the notes after them.", "values": {"net_doping_per_cm3": [1e+18, 1e+19, 1e+20, 1e+21], "seebeck_coefficient_microvolt_per_K": {"300 K": [664, 466, 271, 103], "600 K": [746, 548, 351, 161], "900 K": [791, 592, 394, 200]}, "seebeck_coefficient_with_scattering_by_density_of_states_microvolt_per_K": {"300 K": [606, 408, 216, 60], "600 K": [693, 495, 298, 112], "900 K": [743, 545, 347, 154]}, "seebeck_coefficient_by_axis_microvolt_per_K": {"a": {"300 K": [666, 468, 273, 105], "600 K": [754, 556, 359, 172], "900 K": [808, 610, 412, 220]}, "c": {"300 K": [663, 465, 270, 102], "600 K": [741, 543, 345, 154], "900 K": [778, 579, 381, 184]}}, "conductivity_over_relaxation_time_1e18_per_ohm_m_s": {"300 K": [0.0075, 0.075, 0.74, 6.4], "600 K": [0.0057, 0.057, 0.57, 5.0], "900 K": [0.0042, 0.042, 0.42, 3.8]}, "conductivity_over_relaxation_time_by_axis_1e18_per_ohm_m_s": {"a": {"300 K": [0.0044, 0.044, 0.44, 3.8], "600 K": [0.0035, 0.035, 0.35, 3.1], "900 K": [0.0027, 0.027, 0.27, 2.5]}, "c": {"300 K": [0.014, 0.14, 1.3, 11], "600 K": [0.01, 0.1, 1.0, 8.8], "900 K": [0.0072, 0.072, 0.71, 6.3]}}, "fermi_level_below_the_valence_band_top_eV": {"300 K": [-0.14, -0.08, -0.01, 0.08], "600 K": [-0.34, -0.22, -0.09, 0.04], "900 K": [-0.56, -0.38, -0.2, -0.01]}, "conductivity_mass_in_electron_masses": {"300 K": [3.8, 3.8, 3.8, 4.4], "600 K": [4.9, 4.9, 5.0, 5.6], "900 K": [6.7, 6.7, 6.7, 7.5]}, "seebeck_mass_in_electron_masses": {"300 K": [3.7, 3.7, 3.8, 3.7], "600 K": [3.5, 3.5, 3.5, 3.4], "900 K": [3.3, 3.3, 3.3, 3.2]}, "highest_power_factor_over_relaxation_time_1e10_W_per_m_K2_s": {"300 K": 7.5, "600 K": 13, "900 K": 15}, "doping_at_that_power_factor_per_cm3": {"300 K": 4e+20, "600 K": 8e+20, "900 K": 1e+21}, "seebeck_coefficient_at_that_power_factor_microvolt_per_K": {"300 K": 155, "600 K": 179, "900 K": 200}, "gap_of_these_bands_eV": 4.73}, "structure": {"cell": {"a": 7.81, "c": 4.992}, "sites": [["Ca", "4e", 0.1681, 0.6681, 0.4967], ["Zn", "2a", 0, 0, 0], ["Si", "4e", 0.359, 0.859, 0.066], ["O", "2c", 0, 0.5, 0.8167], ["O", "4e", 0.3584, 0.8584, 0.746], ["O", "8f", 0.0823, 0.1852, 0.7796]], "relaxed_in": "r²SCAN", "starting_structure": "a measured one from the Crystallography Open Database"}, "ground_state": {"method": "r²SCAN", "program": "dft", "energy_above_hull_meV_per_atom": 8, "magnetic_order": "none"}, "notes_on_the_results": {"notes": ["The bands have a gap of 4.73 eV, against a gap of 4.73 eV without spin–orbit coupling.", "Within 0.3 eV of their top, the valence bands have maxima at Z (one valley), at R (2 valleys, 0.10 eV lower), at Z (one valley, 0.23 eV lower) and at A (one valley, shared by 3 bands of one spin, 0.29 eV lower). Valleys with a barrier of under 15 meV between them count as one. Where the coupling parts the spins, a valley that is named for a point may lie beside it.", "The highest power factor is sought among the dopings of 10¹⁷ to 10²¹ per cm³ that give the coefficient the carriers' own sign, and leave the Fermi level within 0.5 eV of the gap. At 900 K it is still rising at one of those limits."], "on_the_method": {"known_error": "In our only tests with gaps over 1 eV in r²SCAN, on three oxides and TiCoSb, whose gaps reach 2.2 eV, it fell short of all 14 measured coefficients, typically by a third."}}, "run_times": {"this_property": ["r²SCAN+SOC single point with band energies, 3 runs (24 atoms, 45 k-points): from 44 s (bands at 17 k-points) to 74 s (bands at 70 k-points) on 16 vCPUs (AMD EPYC), summing to 2.7 min.", "BoltzTraP2, band interpolation and Boltzmann transport (24 atoms, 32 bands, 71 irreducible k-points): 6 s on 4 vCPUs (Intel Xeon).", "BoltzTraP2, band interpolation and search for valleys (24 atoms, 32 bands, 71 irreducible k-points): 2 s on 4 vCPUs (Intel Xeon).", "Together these used 44 vCPU-minutes."]}}